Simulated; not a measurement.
{"formula": "C10H10MnN8O6", "space_group": "P-1", "property": "electric field gradients and quadrupole couplings", "method": {"name": "r²SCAN+rVV10", "program": "dft", "known_error": "In our tests on 74 crystals, none a known magnet or with a U, 83 quadrupole couplings lay typically 10% from the measured ones, but small ones can be far off, and in four salts with nearly degenerate d orbitals Fe's Mössbauer splittings were mostly 1.6 to 3 times too large."}, "notes": ["The gradients are for atoms at rest. Vzz is the tensor's principal value of largest size. A coupling is the size of eQVzz/h, for the isotope's tabulated quadrupole moment Q (Stone, IAEA, INDC(NDS)-0833, 2021). A site's number counts its element's sites in the structure's order.", "The gradients are those of the magnetic state, whose order, uneven filling of the orbitals or slight distortion can give a site a gradient or an asymmetry that the structure's symmetry forbids. Where it makes a site's atoms differ, the largest is given. An NQR line leaves out the hyperfine field of that order, which would split it.", "Our tests had no ²H, and no ¹⁴N in a molecule. Where water or a CH₃, NH₃ or NH₄ group turns, a measured coupling is an average, and can be far smaller.", "The remaining notes are on the crystal's structure and ground state.", "Without a U, the gap in r²SCAN+rVV10 of a compound with moments on an open d shell can be several times too narrow.", "r²SCAN+rVV10 can choose the wrong magnetic order, or give one to a crystal that really has none."], "caution": "Some of these results are doubtful; see the notes after them.", "structure": {"cell": {"a": 4.802, "b": 8.267, "c": 9.191, "alpha": 73.92, "beta": 91.15, "gamma": 76.42}, "sites": [["Mn", "1a", 0, 0, 0], ["C", "2i", 0.1219, 0.2728, 0.1259], ["C", "2i", 0.1276, 0.4472, 0.3028], ["C", "2i", 0.1326, 0.771, 0.6436], ["C", "2i", 0.2074, 0.4034, 0.1685], ["C", "2i", 0.3068, 0.9728, 0.6674], ["O", "2i", 0.1751, 0.2189, 0.011], ["O", "2i", 0.2039, 0.5639, 0.3453], ["O", "2i", 0.365, 0.819, 0.1468], ["N", "2i", 0.0452, 0.6435, 0.6062], ["N", "2i", 0.0512, 0.8085, 0.773], ["N", "2i", 0.1642, 0.9398, 0.7898], ["N", "2i", 0.2947, 0.873, 0.5738], ["H", "2i", 0.1082, 0.612, 0.5075], ["H", "2i", 0.3223, 0.717, 0.2203], ["H", "2i", 0.3393, 0.4758, 0.097], ["H", "2i", 0.4265, 0.0712, 0.6457], ["H", "2i", 0.4641, 0.2196, 0.9032]], "relaxed_in": "r²SCAN+rVV10", "starting_structure": "a measured one from the Crystallography Open Database"}, "values": {"sites": {"Mn": {"Vzz_1e21_V_per_m2": 4.03, "asymmetry": 0.13, "Vzz_axis": "at 84° to its shortest bond (to O)", "isotope": "55Mn", "quadrupole_coupling_size_MHz": 32.1, "highest_NQR_line_MHz": 9.61}, "C1": {"Vzz_1e21_V_per_m2": -3.0, "asymmetry": 0.28}, "C2": {"Vzz_1e21_V_per_m2": -2.81, "asymmetry": 0.87}, "C3": {"Vzz_1e21_V_per_m2": -1.51, "asymmetry": 0.08}, "C4": {"Vzz_1e21_V_per_m2": -0.58, "asymmetry": 0.46}, "C5": {"Vzz_1e21_V_per_m2": -2.83, "asymmetry": 0.68}, "O1": {"Vzz_1e21_V_per_m2": 12.3, "asymmetry": 0.67, "isotope": "17O", "quadrupole_coupling_size_MHz": 7.59, "highest_NQR_line_MHz": 2.12}, "O2": {"Vzz_1e21_V_per_m2": 11.7, "asymmetry": 0.93, "isotope": "17O", "quadrupole_coupling_size_MHz": 7.24, "highest_NQR_line_MHz": 1.94}, "O3": {"Vzz_1e21_V_per_m2": -12.5, "asymmetry": 0.78, "isotope": "17O", "quadrupole_coupling_size_MHz": 7.75, "highest_NQR_line_MHz": 2.13}, "N1": {"Vzz_1e21_V_per_m2": -6.15, "asymmetry": 0.63, "isotope": "14N", "quadrupole_coupling_size_MHz": 3.04, "highest_NQR_line_MHz": 2.76}, "N2": {"Vzz_1e21_V_per_m2": -6.84, "asymmetry": 0.64, "isotope": "14N", "quadrupole_coupling_size_MHz": 3.38, "highest_NQR_line_MHz": 3.08}, "N3": {"Vzz_1e21_V_per_m2": 8.99, "asymmetry": 0.43, "isotope": "14N", "quadrupole_coupling_size_MHz": 4.44, "highest_NQR_line_MHz": 3.81}, "N4": {"Vzz_1e21_V_per_m2": -7.05, "asymmetry": 0.49, "isotope": "14N", "quadrupole_coupling_size_MHz": 3.48, "highest_NQR_line_MHz": 3.04}, "H1": {"Vzz_1e21_V_per_m2": 2.31, "asymmetry": 0.25, "isotope": "2H", "quadrupole_coupling_size_MHz": 0.159, "highest_NQR_line_MHz": 0.129}, "H2": {"Vzz_1e21_V_per_m2": 3.0, "asymmetry": 0.13, "isotope": "2H", "quadrupole_coupling_size_MHz": 0.208, "highest_NQR_line_MHz": 0.162}, "H3": {"Vzz_1e21_V_per_m2": 3.01, "asymmetry": 0.11, "isotope": "2H", "quadrupole_coupling_size_MHz": 0.208, "highest_NQR_line_MHz": 0.162}, "H4": {"Vzz_1e21_V_per_m2": 2.78, "asymmetry": 0.04, "isotope": "2H", "quadrupole_coupling_size_MHz": 0.192, "highest_NQR_line_MHz": 0.146}, "H5": {"Vzz_1e21_V_per_m2": 3.41, "asymmetry": 0.11, "isotope": "2H", "quadrupole_coupling_size_MHz": 0.236, "highest_NQR_line_MHz": 0.184}}}, "ground_state": {"method": "r²SCAN+rVV10", "program": "dft", "energy_above_hull_meV_per_atom": 162, "magnetic_order": "ferromagnetic", "kind_of_order_is_decided_in_this_method": false}, "notes_on_the_results": {"notes": ["By Löwdin's projections, Mn's d orbitals hold 5.22 electrons, and dxy + dx²−y² − (dxz + dyz)/2 − dz² is +0.04, with z along the axis of Vzz. These counts move charge from anions to cations, so they compare only between sites with like neighbours, and to about 0.03 electron. A positive imbalance makes Vzz more positive, but uneven p orbitals, which aren't counted, often outweigh it.", "Where the asymmetry is near 1, Vzz's sign and axis say little.", "The remaining notes are on the crystal's structure and ground state.", "Its volume ends 5% smaller than in the measured structure from which it began. The calculation leaves out thermal and zero-point expansion.", "The magnetic order is undecided, since the lowest states are too close to rank with confidence.", "The gap depends on the order: in r²SCAN+rVV10 and on the same k-points, another state, with opposed spins and no net moment, has a gap that is 0.05 eV wider."]}, "run_times": {"this_property": ["r²SCAN+rVV10 single point with electric field gradients (35 atoms, 128 k-points, spin-polarised): 1.7 min on 16 vCPUs (Intel Xeon).", "r²SCAN+rVV10 single point (35 atoms, 128 k-points, spin-polarised): 2.4 min on 16 vCPUs (Intel Xeon).", "Together these used 66 vCPU-minutes."]}}